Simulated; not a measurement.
{"formula": "MgSc2Te4", "space_group": "Fd-3m", "property": "refractive index and optical absorption", "method": {"name": "r²SCAN with spin–orbit coupling, by independent particles, with the shift that would give HSE06's gap without the coupling, and without excitons, local fields or phonons", "program": "dft", "known_error": "In our tests it missed 15 measured gaps of compounds of Tl, Pb or Bi by 0.4 eV on average, mostly too low, and eight refractive indices were 4% too high."}, "notes": ["Each transition is smeared by 0.1 eV, which limits how well an onset is placed.", "The onsets share the error of HSE06's gap. In our tests on 150 semiconductors to which it gave 1 to 4 eV, HSE06 missed the measured gap by 0.3 eV on average, and was up to about 1 eV too narrow in ionic ones.", "The remaining notes are on the crystal's structure and ground state.", "Without spin–orbit coupling, a narrow gap in r²SCAN+rVV10 of a compound of Sb, Te, Hg or Tl can be too wide as well as too narrow.", "With spin–orbit coupling a gap in r²SCAN+rVV10 is usually too narrow, so it needn't be nearer the real one than the gap without."], "caution": "Some of these results are doubtful; see the notes after them.", "structure": {"origin_choice": 2, "cell": {"a": 12.054}, "sites": [["Mg", "8a", 0.125, 0.125, 0.125], ["Sc", "16d", 0.5, 0.5, 0.5], ["Te", "32e", 0.2573, 0.2573, 0.2573]], "relaxed_in": "r²SCAN+rVV10", "starting_structure": "a calculated one, made by putting other elements into a structure from the Materials Project or the Crystallography Open Database and relaxing it with the learned potential PET-OMat"}, "values": {"refractive_index_at_long_wavelengths": 2.87, "electronic_permittivity": 8.25, "refractive_index_at_589_nm": 3.63, "abbe_number": null, "onset_of_direct_absorption_at_1_per_μm_eV": 1.57, "onset_above_band_gap_eV": 0.73, "onset_of_direct_absorption_at_10_per_μm_eV": 2.09, "direct_absorption_at_589_nm_per_μm": 10, "efficiency_of_an_ideal_solar_cell_0.5_μm_thick_by_direct_absorption_percent": 15.7}, "ground_state": {"method": "r²SCAN+rVV10", "program": "dft", "energy_above_hull_meV_per_atom": 8, "magnetic_order": "none"}, "notes_on_the_results": {"notes": ["Every transition is moved up by 0.37 eV, which without the coupling would make the least direct gap 1.13 eV, as in HSE06. The coupling narrows r²SCAN's least direct gap by 0.29 eV, to 0.47 eV, which the shift makes 0.84 eV. It narrows r²SCAN's band gap by 0.29 eV, and the same change turns the 1.13 eV in HSE06 into 0.84 eV.", "Direct absorption that is under 1 per μm, but can still matter in a thick piece, begins at the least direct gap of 0.84 eV.", "Up to 8 eV, the mean ε₂, smoothed, has peaks of 8.3 at 2.6 eV, 10 at 4.4 eV, 8.2 at 5.4 eV and 6.1 at 6.8 eV.", "Light of 589 nm lies above the direct gap, so the index there is the real part of a complex one, which we haven't tested and which can change fast with the wavelength. The index doesn't rise from 656 nm to 486, where it is 3.50 and 3.39, so it has no Abbe number.", "Sunlight (AM1.5G) offers 52.4 mA/cm² above the band gap of 0.84 eV, of which a film 500 nm thick on a mirror, with no reflection at its front, absorbs 31.3. With only the radiative loss of a perfect absorber with that gap, a film's efficiency would be 15.7%.", "Without the coupling, by the same functional and shift, absorption would reach 1 per μm at 1.69 eV, which is 0.56 eV above its band gap of 1.13 eV; at 589 nm the absorption would be 3.1 per μm and the index 3.67; a film's efficiency would be 18.6%."]}, "run_times": {"this_property": ["r²SCAN single point, 2 runs (14 atoms): 4 s (3×3×3 k-mesh) and 7 s (5×5×5 k-mesh) on 4 vCPUs (Intel Xeon 6975P-C).", "r²SCAN single point with band energies, 2 runs (14 atoms, 4×4×4 k-mesh): 9 s (bands at 2 k-points) and 13 s (bands at 32 k-points) on 4 vCPUs.", "HSE06 single point (14 atoms, 4×4×4 k-mesh): 19 s on 16 vCPUs (AMD EPYC).", "r²SCAN+SOC single point with band energies (14 atoms, 4×4×4 k-mesh, with a search for the band edges over many further k-points): 15 s on 16 vCPUs (AMD EPYC).", "r²SCAN+SOC single point with independent-particle optics (14 atoms, 5×5×5 k-mesh, 20×20×20 k-mesh for the optics, 194 empty bands): 68 min on 32 vCPUs (AMD EPYC).", "r²SCAN single point with independent-particle optics (14 atoms, 5×5×5 k-mesh, 20×20×20 k-mesh for the optics, 97 empty bands): 4.2 min on 16 vCPUs (AMD EPYC).", "r²SCAN single point with independent-particle optics (14 atoms, 4×4×4 k-mesh, 97 empty bands): 4.7 min on 4 vCPUs (AMD EPYC).", "Together these used 38 vCPU-hours."]}}